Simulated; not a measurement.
{"formula": "InP", "space_group": "F-43m", "property": "point defect", "of": {"defect": "As on P's site"}, "method": {"name": "DD-RSH-CAM supercell at one k-point, with the atoms relaxed from where r²SCAN+rVV10 left them after a search in PBEsol, and corrected for its size, with r²SCAN+rVV10's changes of energy in a larger supercell of 128 atoms", "program": "VASP 6.6.1, with our DFT code for the band gap and the permittivities, and pydefect 0.10.1 for the correction", "known_error": "This sort of defect wasn't checked systematically, but donors' levels deeper than 0.1 eV were 0.4 eV from measured ones on average, and anion vacancies' 0.2 eV; those tests had no larger supercell and no relaxation in the hybrid. This method failed a later check on impurities of many sorts, though it would have passed without the cases in Ge. It missed 6 of 24 measured levels, and we allowed at most a fifth. With each missed one put at a band edge, it was off by 19% of the gap on average, and a guess of mid-gap by 28%. That leaves out 82 more, which it hadn't settled or hadn't been run for. Of the 17 in hosts other than Ge it missed 3, and was off by 14%, against that guess's 25%."}, "notes": ["Charges from +2 to −2 were calculated, in a supercell of 54 atoms whose images lie 12.5 Å apart. There, at one mean-value k-point, away from Γ, VASP relaxed 17 defect structures with PBEsol, and then, with r²SCAN+rVV10, the best at each charge that the defect held. A relaxation stops, often at its first step in the second functional, once it is predicted to gain under 4 meV more in the first or 8 meV in the second, and that gain is counted. One that runs out of steps may have up to 50 meV left. The size correction (after Kumagai and Oba) uses a static permittivity of 12.5.", "An electron that might trap itself beside it wasn't sought. Only the nearest neighbours are listed, so longer bonds may be left out."], "caution": "The crystal's structure or ground state is in some doubt; see the notes after the results.", "values": {"host_band_gap_eV": 1.46, "stable_charges": [0], "transition_levels": []}, "structure": {"cell": {"a": 5.886}, "sites": [["In", "4a", 0, 0, 0], ["P", "4c", 0.25, 0.25, 0.25]], "relaxed_in": "r²SCAN+rVV10", "starting_structure": "a measured one from the Crystallography Open Database"}, "ground_state": {"method": "r²SCAN+rVV10", "program": "our DFT code", "energy_above_hull_meV_per_atom": 0, "magnetic_order": "none"}, "notes_on_the_results": {"notes": ["VASP then relaxed the perfect cell and two of the defect's structures in DD-RSH-CAM, on the same lattice but without dispersion forces. The perfect cell's atoms hardly moved. The valence-band top is the perfect cell's highest level, moved by r²SCAN's step from its k-point to the true top, and the gap of 1.5 eV is DD-RSH-CAM's by our DFT code. DD-RSH-CAM's share of exact exchange falls from 100% at short range to 10% at long range, which is the inverse of the crystal's electronic permittivity, and is half way between at 0.4 Å.", "With r²SCAN+rVV10, VASP also relaxed the states that are stable or nearly so in a larger supercell, of 128 atoms whose images lie 16.6 Å apart, and corrected them likewise. That changed their energies by −0.01 eV at 0. DD-RSH-CAM wasn't run in that cell, and its energies at those charges are given the same changes.", "The defect is neutral at every Fermi level, with no level found in the gap. No positive state was found to be stable in the gap. No negative state was found to be stable in the gap.", "Counting from the valence-band top, the study from r²SCAN+rVV10's energies, in HSE06's gap of 1.4 eV, has no level in the gap.", "At a charge of 0, it has 4 In at 2.60 Å, where P had 4 In at 2.55 Å.", "The defect's own relaxation in DD-RSH-CAM gained 0.01 eV at +2 and 0.00 eV at 0.", "The functionals r²SCAN+rVV10, HSE06 and DD-RSH-CAM agree that this defect stays neutral, with no donor or acceptor level. These results aren't independent: each hybrid starts from r²SCAN+rVV10's structures and spins and tries no other charge, and r²SCAN+rVV10 takes HSE06's band edges.", "The remaining notes are on the crystal's structure and ground state.", "At its size, the gap in r²SCAN+rVV10 is typically 20 to 40% too narrow, by our tests, and can be under half the real one."]}, "run_times": {"this_property": ["Our DFT code, r²SCAN DFPT permittivity and Born charges with their ground state (2 atoms, 432 k-points, 2,000-point k-mesh for the density and further k-points of its own for the field's response): 9 s on 4 vCPUs (Intel Xeon).", "Our DFT code, RPA@r²SCAN dielectric matrix at one q-point with its ground state (2 atoms, 2×2×2 k-mesh, 458 empty bands, 150 eV screening cutoff): 2 s on 4 vCPUs (AMD EPYC).", "Our DFT code, DD-RSH-CAM single point (2 atoms, 7×7×7 k-mesh): 8 s on 16 vCPUs (AMD EPYC).", "Our DFT code, DD-RSH-CAM's screened stand-in single point with band energies (2 atoms, 7×7×7 k-mesh, bands at 2 k-points): 17 s on 16 vCPUs (AMD EPYC).", "Our DFT code, r²SCAN single point, 2 runs (2 atoms): 2 s (6×6×6 k-mesh) and 3 s (9×9×9 k-mesh) on 4 vCPUs (Intel Xeon).", "Our DFT code, r²SCAN single point with band energies, 3 runs (2 atoms): from 4 s (7×7×7 k-mesh, bands at 4 k-points) to 7 s (6×6×6 k-mesh, bands at 45 k-points) on 4 vCPUs, summing to 17 s.", "Our DFT code, HSE06 single point with band energies (2 atoms, 7×7×7 k-mesh, bands at 2 k-points): 11 s on 16 vCPUs (AMD EPYC).", "Our DFT code, r²SCAN DFPT Γ-point phonons, permittivity and Born charges with their ground state (2 atoms, 432 k-points, 2,000-point k-mesh for the density and further k-points of its own for the field's response): 14 s on 4 vCPUs (AMD EPYC).", "pydefect, finite-size charge corrections, 15 runs: 1 to 3 s each on 4 vCPUs (AMD EPYC), summing to 32 s.", "Its runs, timed or not, include those on the perfect crystal, and the semilocal search for the defect's structures."]}}